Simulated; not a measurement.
{"formula": "CrO(PO4)", "space_group": "Pnma", "property": "phonon spectrum", "method": {"name": "harmonic phonons by finite displacements in r²SCAN+U", "program": "The DFT code for the forces and phonopy 4.13 for the interpolation, with our own scripts for the force constants and sums", "known_error": "In our tests of r²SCAN on magnetic insulators, mostly with a U, the highest optical frequency at Γ, without any longitudinal shift, was typically 1% from the measured one and at worst 35% (17 crystals), and the entropy, which lacks the spins' part, up to 22% too low (4)."}, "notes": ["The force constants are from frozen waves at 8 distinct wavevectors, on a superlattice that is at least 12 Å across.", "The LO–TO splitting is from Born charges and ε∞ found by perturbation theory with PBEsol+U, on the crystal as relaxed in PBEsol+U, with a U of 2.8 eV on Cr, so the longitudinal modes and the highest frequency are less sure than the rest.", "The optical frequencies at Γ are without the shift of the longitudinal modes.", "The sums over the modes are given whether or not the crystal survives to each temperature, and leave out anharmonicity, thermal expansion and the spins' part.", "An instability between the calculated wavevectors could be missed, as could a weak one to a uniform strain.", "The Debye temperature is that of a Debye spectrum with the same mean frequency, and can lie far from the usual one, which rests on the sound waves.", "The dispersion's lines are in the reciprocal axes of the conventional cell, and run from Γ up to the wave that doubles the primitive cell. A point with * is interpolated, which is least sure for the lowest branches, and can make a real mode imaginary. At ζ = 0 the longitudinal modes have their shift for that direction.", "Wavevectors q are in the reciprocal axes of the conventional cell.", "The remaining notes are on the crystal's structure and ground state.", "In our tests on oxides, the gap in r²SCAN with a U missed measured ones by 0.5 eV on average, and was about as often too wide as too narrow.", "r²SCAN+U can choose the wrong magnetic order, or give one to a crystal that really has none."], "caution": "The crystal's structure or ground state is in some doubt; see the notes after the results.", "values": {"has_imaginary_modes": false, "highest_frequency_cm-1": 1181, "optical_frequencies_at_gamma_cm-1": [68, 72, 89, 93, 115, 115, 128, 135, 137, 137, 142, 145, 167, 193, 198, 200, 219, 227, 253, 256, 263, 275, 285, 286, 294, 300, 303, 313, 317, 319, 325, 327, 332, 363, 376, 378, 381, 387, 391, 396, 431, 437, 448, 450, 457, 465, 469, 469, 478, 561, 572, 572, 573, 602, 605, 606, 612, 632, 634, 656, 663, 949, 949, 951, 955, 995, 996, 1001, 1010, 1015, 1030, 1034, 1045, 1058, 1070, 1074, 1086, 1087, 1138, 1150, 1159], "highest_longitudinal_frequency_at_gamma_cm-1": 1175, "frequencies_at_zone_boundary_cm-1": {"q = (1/2, 0, 1/2)": [50, 50, 60, 60, 79, 79, 109, 109, 110, 110, 137, 137, 153, 153, 188, 188, 191, 191, 200, 200, 216, 216, 254, 254, 271, 271, 310, 310, 310, 310, 318, 318, 321, 321, 324, 324, 369, 369, 381, 381, 387, 387, 417, 417, 442, 442, 452, 452, 464, 464, 474, 474, 568, 568, 571, 571, 609, 609, 613, 613, 648, 648, 653, 653, 950, 950, 952, 952, 998, 998, 1012, 1012, 1035, 1035, 1039, 1039, 1079, 1079, 1079, 1079, 1113, 1113, 1175, 1175], "q = (1/2, 0, 0)": [52, 52, 61, 61, 89, 89, 90, 90, 121, 121, 127, 127, 136, 136, 156, 156, 200, 200, 218, 218, 229, 229, 258, 258, 272, 272, 300, 300, 303, 303, 318, 318, 320, 320, 339, 339, 367, 367, 380, 380, 392, 392, 438, 438, 443, 443, 445, 445, 467, 467, 475, 475, 566, 566, 573, 573, 599, 599, 606, 606, 637, 637, 662, 662, 949, 949, 953, 953, 996, 996, 1013, 1013, 1029, 1029, 1050, 1050, 1074, 1074, 1079, 1079, 1141, 1141, 1162, 1162], "q = (0, 1/2, 1/2)": [61, 61, 88, 88, 91, 91, 108, 108, 156, 156, 159, 159, 179, 179, 184, 184, 190, 190, 201, 201, 229, 229, 263, 263, 266, 266, 267, 267, 308, 308, 331, 331, 350, 350, 365, 365, 367, 367, 388, 388, 398, 398, 431, 431, 442, 442, 448, 448, 480, 480, 484, 484, 505, 505, 528, 528, 592, 592, 641, 641, 663, 663, 663, 663, 974, 974, 978, 978, 994, 994, 1009, 1009, 1038, 1038, 1059, 1059, 1072, 1072, 1086, 1086, 1141, 1141, 1153, 1153], "q = (0, 0, 1/2)": [63, 63, 72, 72, 75, 75, 88, 88, 120, 120, 126, 126, 144, 144, 191, 191, 201, 201, 202, 202, 211, 211, 262, 262, 265, 265, 293, 293, 311, 311, 318, 318, 327, 327, 337, 337, 353, 353, 370, 370, 386, 386, 430, 430, 442, 442, 453, 453, 474, 474, 492, 492, 566, 566, 574, 574, 585, 585, 618, 618, 643, 643, 660, 660, 950, 950, 953, 953, 999, 999, 1013, 1013, 1032, 1032, 1050, 1050, 1073, 1073, 1086, 1086, 1118, 1118, 1172, 1172], "q = (0, 1/2, 0)": [73, 73, 95, 95, 106, 106, 116, 116, 134, 134, 161, 161, 171, 171, 185, 185, 201, 201, 215, 215, 221, 221, 224, 224, 262, 262, 288, 288, 312, 312, 337, 337, 345, 345, 356, 356, 373, 373, 386, 386, 399, 399, 440, 440, 440, 440, 455, 455, 482, 482, 483, 483, 508, 508, 513, 513, 610, 610, 626, 626, 664, 664, 667, 667, 976, 976, 980, 980, 996, 996, 1007, 1007, 1045, 1045, 1052, 1052, 1071, 1071, 1087, 1087, 1145, 1145, 1149, 1149], "q = (1/2, 1/2, 1/2)": [85, 85, 85, 85, 105, 105, 105, 105, 156, 156, 156, 156, 173, 173, 173, 173, 197, 197, 197, 197, 241, 241, 241, 241, 271, 271, 271, 271, 318, 318, 318, 318, 357, 357, 357, 357, 385, 385, 385, 385, 411, 411, 411, 411, 446, 446, 446, 446, 479, 479, 479, 479, 509, 509, 509, 509, 627, 627, 627, 627, 661, 661, 661, 661, 977, 977, 977, 977, 999, 999, 999, 999, 1045, 1045, 1045, 1045, 1079, 1079, 1079, 1079, 1149, 1149, 1149, 1149], "q = (1/2, 1/2, 0)": [87, 87, 87, 87, 101, 101, 101, 101, 153, 153, 153, 153, 180, 180, 180, 180, 203, 203, 203, 203, 234, 234, 234, 234, 271, 271, 271, 271, 315, 315, 315, 315, 353, 353, 353, 353, 387, 387, 387, 387, 421, 421, 421, 421, 447, 447, 447, 447, 480, 480, 480, 480, 511, 511, 511, 511, 614, 614, 614, 614, 667, 667, 667, 667, 978, 978, 978, 978, 1000, 1000, 1000, 1000, 1048, 1048, 1048, 1048, 1078, 1078, 1078, 1078, 1149, 1149, 1149, 1149]}, "dispersion_cm-1": {"(ζ, 0, 0)": {"ζ = 0": [0, 0, 0, 68, 72, 89, 93, 115, 115, 128, 135, 137, 137, 142, 145, 167, 193, 198, 200, 219, 227, 253, 256, 263, 275, 285, 286, 294, 300, 303, 317, 317, 319, 325, 327, 332, 363, 378, 381, 387, 391, 396, 427, 431, 437, 448, 450, 457, 466, 469, 469, 478, 561, 572, 572, 573, 602, 605, 606, 612, 632, 634, 656, 663, 949, 949, 951, 955, 995, 996, 1010, 1015, 1026, 1030, 1045, 1058, 1063, 1074, 1086, 1087, 1138, 1141, 1150, 1170], "ζ = 1/4*": [33, 34, 38, 70, 77, 89, 92, 105, 121, 122, 131, 135, 137, 137, 148, 164, 197, 202, 209, 211, 227, 246, 257, 261, 272, 279, 293, 295, 303, 308, 312, 318, 322, 326, 328, 335, 364, 373, 378, 390, 392, 392, 433, 433, 439, 445, 449, 454, 467, 468, 471, 477, 562, 570, 572, 574, 601, 602, 605, 611, 634, 636, 658, 663, 949, 949, 952, 954, 996, 996, 1011, 1014, 1027, 1030, 1046, 1055, 1067, 1075, 1082, 1085, 1139, 1141, 1154, 1167], "ζ = 1/2": [52, 52, 61, 61, 89, 89, 90, 90, 121, 121, 127, 127, 136, 136, 156, 156, 200, 200, 218, 218, 229, 229, 258, 258, 272, 272, 300, 300, 303, 303, 318, 318, 320, 320, 339, 339, 367, 367, 380, 380, 392, 392, 438, 438, 443, 443, 445, 445, 467, 467, 475, 475, 566, 566, 573, 573, 599, 599, 606, 606, 637, 637, 662, 662, 949, 949, 953, 953, 996, 996, 1013, 1013, 1029, 1029, 1050, 1050, 1074, 1074, 1079, 1079, 1141, 1141, 1162, 1162]}, "(0, ζ, 0)": {"ζ = 0": [0, 0, 0, 68, 72, 89, 93, 115, 115, 128, 135, 137, 137, 142, 145, 167, 193, 198, 200, 219, 227, 253, 256, 266, 275, 285, 286, 294, 303, 305, 313, 317, 319, 325, 327, 332, 372, 376, 378, 381, 387, 391, 396, 431, 437, 450, 457, 465, 469, 469, 478, 495, 561, 572, 572, 602, 605, 605, 606, 612, 632, 634, 656, 663, 949, 951, 955, 995, 996, 1001, 1010, 1015, 1030, 1034, 1045, 1058, 1070, 1074, 1086, 1087, 1128, 1138, 1150, 1159], "ζ = 1/4*": [45, 52, 76, 89, 95, 96, 114, 120, 121, 121, 139, 157, 162, 175, 181, 181, 182, 183, 206, 215, 224, 240, 242, 243, 272, 275, 279, 301, 303, 309, 321, 323, 331, 334, 336, 345, 368, 373, 379, 383, 392, 396, 424, 437, 439, 446, 450, 465, 470, 476, 481, 497, 524, 539, 548, 550, 605, 612, 617, 627, 649, 654, 659, 667, 963, 963, 964, 991, 994, 1004, 1008, 1008, 1035, 1041, 1049, 1057, 1071, 1073, 1087, 1087, 1138, 1139, 1147, 1154], "ζ = 1/2": [73, 73, 95, 95, 106, 106, 116, 116, 134, 134, 161, 161, 171, 171, 185, 185, 201, 201, 215, 215, 221, 221, 224, 224, 262, 262, 288, 288, 312, 312, 337, 337, 345, 345, 356, 356, 373, 373, 386, 386, 399, 399, 440, 440, 440, 440, 455, 455, 482, 482, 483, 483, 508, 508, 513, 513, 610, 610, 626, 626, 664, 664, 667, 667, 976, 976, 980, 980, 996, 996, 1007, 1007, 1045, 1045, 1052, 1052, 1071, 1071, 1087, 1087, 1145, 1145, 1149, 1149]}, "(0, 0, ζ)": {"ζ = 0": [0, 0, 0, 68, 72, 89, 93, 115, 115, 128, 135, 137, 138, 142, 145, 167, 193, 198, 200, 219, 227, 253, 256, 263, 275, 285, 286, 294, 300, 303, 313, 317, 319, 325, 327, 332, 363, 376, 378, 381, 387, 391, 396, 431, 437, 448, 450, 457, 465, 469, 478, 520, 561, 572, 572, 573, 604, 605, 606, 612, 632, 635, 656, 663, 949, 949, 951, 955, 995, 1001, 1010, 1015, 1030, 1034, 1038, 1058, 1070, 1074, 1086, 1087, 1110, 1138, 1159, 1175], "ζ = 1/4*": [36, 40, 40, 64, 81, 91, 92, 105, 115, 123, 129, 130, 131, 154, 168, 181, 184, 200, 201, 217, 224, 231, 262, 263, 269, 270, 292, 297, 303, 309, 316, 318, 321, 328, 330, 331, 358, 365, 373, 375, 386, 389, 413, 435, 436, 447, 451, 456, 470, 472, 477, 512, 562, 569, 573, 574, 592, 593, 613, 619, 631, 647, 656, 661, 949, 949, 951, 954, 998, 999, 1012, 1014, 1029, 1036, 1040, 1057, 1071, 1074, 1086, 1087, 1111, 1130, 1166, 1174], "ζ = 1/2": [63, 63, 72, 72, 75, 75, 88, 88, 120, 120, 126, 126, 144, 144, 191, 191, 201, 201, 202, 202, 211, 211, 262, 262, 265, 265, 293, 293, 311, 311, 318, 318, 327, 327, 337, 337, 353, 353, 370, 370, 386, 386, 430, 430, 442, 442, 453, 453, 474, 474, 492, 492, 566, 566, 574, 574, 585, 585, 618, 618, 643, 643, 660, 660, 950, 950, 953, 953, 999, 999, 1013, 1013, 1032, 1032, 1050, 1050, 1073, 1073, 1086, 1086, 1118, 1118, 1172, 1172]}}, "density_of_states": {"bin_width_cm-1": 100, "percent_of_modes": [7, 14, 12, 16, 13, 5, 9, 0, 0, 7, 13, 5]}, "mean_frequency_cm-1": 505, "mean_frequency_by_element_cm-1": {"Cr": 389, "P": 629, "O": 504}, "debye_temperature_of_the_mean_frequency_K": 969, "widest_gap_cm-1": 280, "branch_groups": [{"branches": 64, "range_cm-1": [0, 669], "kinetic_energy_percent": {"O": 71, "Cr": 17, "P": 12}}, {"branches": 8, "range_cm-1": [949, 1015], "kinetic_energy_percent": {"O": 64, "P": 36}}, {"branches": 8, "range_cm-1": [1026, 1088], "kinetic_energy_percent": {"O": 84, "Cr": 12}}, {"branches": 4, "range_cm-1": [1110, 1181], "kinetic_energy_percent": {"O": 69, "P": 27}}], "zero_point_energy_meV_per_atom": 94.0, "vibrational_free_energy_meV_per_atom": {"50 K": 94, "100 K": 93, "200 K": 85, "298 K": 72, "600 K": 1, "1000 K": -145}, "vibrational_entropy_J_per_K_mol_atoms": {"50 K": 1.1, "100 K": 3.9, "200 K": 10.1, "298 K": 15.7, "600 K": 28.9, "1000 K": 40.5}, "isochoric_heat_capacity_J_per_K_mol_atoms": {"50 K": 2.3, "100 K": 6.1, "200 K": 12.1, "298 K": 15.9, "600 K": 21.4, "1000 K": 23.5}, "isochoric_specific_heat_at_298_K_J_per_g_K": 0.684, "mean_on_site_force_constant_N_per_m": {"Cr": 702, "P": 938, "O": 350}, "rms_displacement_along_one_axis_at_298_K_Å": {"Cr": 0.083, "P": 0.079, "O": 0.111}, "rms_displacement_along_one_axis_at_0_K_Å": {"Cr": 0.04, "P": 0.04, "O": 0.062}, "rms_displacement_by_axis_at_298_K_Å": {"Cr": {"a": 0.091, "b": 0.07, "c": 0.088}, "P": {"a": 0.094, "b": 0.063, "c": 0.077}, "O": {"a": 0.12, "b": 0.107, "c": 0.107}}}, "structure": {"cell": {"a": 7.92, "b": 6.003, "c": 7.062}, "sites": [["Cr", "4c", 0.1891, 0.25, 0.2089], ["P", "4c", 0.3804, 0.25, 0.6081], ["O", "4c", 0.0514, 0.25, 0.9927], ["O", "4c", 0.2329, 0.25, 0.4685], ["O", "4c", 0.3688, 0.25, 0.1273], ["O", "8d", 0.1325, 0.5485, 0.2422]], "relaxed_in": "r²SCAN+U (U = 1 eV on Cr)", "starting_structure": "a calculated one from the Alexandria database"}, "ground_state": {"method": "r²SCAN+U", "program": "dft", "energy_above_hull_meV_per_atom": 32, "magnetic_order": "antiferromagnetic"}, "notes_on_the_results": {"notes": ["The zone's boundary is listed only where a wave doubles the cell. The softest mode there has 58% of its kinetic energy on O, 31% on Cr and 11% on P, and moves the atoms mostly along b. O moves furthest.", "The forces are those of its calculated antiferromagnetic order at 0 K.", "The remaining notes are on the crystal's structure and ground state.", "Another structure of this formula, one from the Materials Project in space group P4/n, lies 6 meV per atom below the crystal."]}, "run_times": {"this_property": ["r²SCAN+U single point, 110 runs (spin-polarised): from 35 s (28 atoms, 96 k-points) to 2.0 min (56 atoms, 48 k-points) on 16 vCPUs (AMD EPYC), summing to 2.5 h.", "PBEsol+U single point, 2 runs (28 atoms, 36 k-points, spin-polarised): 27 to 28 s each on 4 vCPUs (AMD EPYC).", "PBEsol+U single point (28 atoms, 120 k-points, spin-polarised): 21 s on 16 vCPUs (AMD EPYC).", "PBEsol+U search for the lowest filling of the orbitals (28 atoms, 8 k-points, spin-polarised, light settings): 18 s on 4 vCPUs (AMD EPYC).", "PBEsol+U relaxation (28 atoms, 36 k-points, spin-polarised, 7 steps): 23 s on 16 vCPUs (AMD EPYC).", "PBEsol+U single point with band energies, 2 runs (28 atoms, 120 k-points, spin-polarised): 22 s (bands at 4 k-points) and 45 s (bands at 55 k-points) on 16 vCPUs (AMD EPYC).", "PBEsol+U DFPT permittivity and Born charges with their ground state (28 atoms, 48 k-points, further k-points of its own for the field's response, spin-polarised): 77 s on 16 vCPUs (AMD EPYC).", "phonopy, phonon spectrum and thermal properties from given force constants (28 atoms): 5 s on 4 vCPUs (AMD EPYC).", "phonopy, phonon density of states from given force constants (28 atoms): 3 s on 4 vCPUs (AMD EPYC).", "phonopy, phonon dispersion from given force constants (28 atoms): 2 s on 4 vCPUs (AMD EPYC).", "Together these used 41 vCPU-hours."]}}